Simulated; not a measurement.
{"formula": "Hf6Co23", "space_group": "Fm-3m", "property": "magnetic ground state among collinear orders", "method": {"name": "r²SCAN", "program": "dft", "known_error": "On metals of V to Ni other than oxides and halides in our tests, it told rightly whether a magnet has a net moment or is an antiferromagnet in 82 of 96, made strong magnets' net moments 14% too large on average, and gave moments to 13 of 22 that have no magnetic order. Its competing phases and elements may have used any of our builds. Put on one zero, their energies agreed within 0.13 meV per atom in nine of ten, but about one magnetic run in fifty ended in another state."}, "notes": ["The moments are spins alone, and a site's is that within a sphere whose radius is about 0.4 of its atom's shortest bond.", "A label such as Co1 counts that element's sites, in the structure's order.", "The values with spin–orbit coupling rest on a further run, with no atom moved and the spins started along c. All the others leave it out.", "Moments that are too large can reverse the polarisation's sign, as they do in iron.", "In our tests r²SCAN made most magnetic metals' net moments too large, a few by over half. A weak moment can be several times too large, and even a large one may not be real."], "caution": "Some of these results are doubtful; see the notes after them.", "structure": {"cell": {"a": 11.414}, "sites": [["Hf", "24e", 0.2902, 0, 0], ["Co", "4a", 0, 0, 0], ["Co", "24d", 0, 0.25, 0.25], ["Co", "32f", 0.1218, 0.1218, 0.1218], ["Co", "32f", 0.3265, 0.3265, 0.3265]], "relaxed_in": "r²SCAN", "starting_structure": "a calculated one from the Materials Project"}, "values": {"magnetic_order": "ferromagnetic", "kind_of_order_is_decided_in_this_method": true, "net_moment_μB_per_formula_unit": 33.35, "magnetisation_T": 1.05, "site_moments_μB": {"Hf": -0.27, "Co1": 2.15, "Co2": 1.9, "Co3": 1.69, "Co4": 1.51}, "spin_polarisation_at_fermi_level_percent": -29, "with_spin_orbit": {"sizes_of_spin_moments_μB": {"Hf": 0.27, "Co": {"from": 1.5, "to": 2.15}}, "net_spin_moment_μB_per_formula_unit": 33.03}, "without_it_on_the_same_k_points": {"sizes_of_spin_moments_μB": {"Hf": 0.27, "Co": {"from": 1.5, "to": 2.15}}, "net_spin_moment_μB_per_formula_unit": 33.01}, "list_of_orders": [{"order": "parallel spins", "energy_meV_per_magnetic_atom": 0}, {"order": "spins opposed in none of the Co2–Co4 pairs at 2.33 Å, all of the Co1–Co3 pairs at 2.41 Å and none of the Co3–Co4 pairs at 2.48 Å", "energy_meV_per_magnetic_atom": 54}, {"order": "spins opposed in 1/4 of the Co2–Co4 pairs at 2.33 Å, 3/4 of the Co1–Co3 pairs at 2.41 Å and none of the Co3–Co4 pairs at 2.48 Å", "energy_meV_per_magnetic_atom": 128}]}, "measured": ["Measured: saturation moment per atom 0.523 μB (Th6Mn23 type)."], "ground_state": {"method": "r²SCAN", "program": "dft", "energy_above_hull_meV_per_atom": 0}, "notes_on_the_results": {"notes": ["By their coarse meshes of k-points, the list's energies can be several meV off.", "The polarisation is averaged over about 0.1 eV, and is negative since it favours the minority spin.", "The opposed moments on Hf are too small to count in the order's name, and over 0.5 μB they would make it ferrimagnetic.", "This is the lowest state found from 12 collinear starts. The list's distances and energies, per Co, are from rougher runs with fewer k-points, on the structure relaxed from parallel spins. With the two compared states relaxed and with the full k-points, the best other state lies 53 meV per Co higher. The list leaves out further states, from +134 up."]}}